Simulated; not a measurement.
{"formula": "BaMgGa2", "space_group": "P2_1/m", "property": "plasma frequency and Fermi velocity", "method": {"name": "r²SCAN", "program": "The DFT code and BoltzTraP2 26.3.1", "known_error": "In our tests on 28 metals, its plasma frequencies missed the measured ones by 13% in the median and were mostly too high, most of all in the magnets Fe and FeSn, at 1.7 and 2.6 times the measured."}, "notes": ["BoltzTraP2 interpolated the bands from 702 irreducible k-points. The sums over the Fermi surface are at 300 K, without spin–orbit coupling. The plasma frequency is Drude's, unscreened. All electrons are taken to have one mean free path λ, which isn't calculated. Correlations that make electrons heavier are left out."], "caution": "The crystal's structure or ground state is in some doubt; see the notes after the results.", "values": {"plasma_frequency_eV": 2.59, "rms_fermi_velocity_1e5_m_per_s": 4.4, "resistivity_times_mean_free_path_1e-16_ohm_m2": 33.6, "lowest_plasma_frequency_eV": 1.34, "highest_plasma_frequency_eV": 3.27, "resistivity_times_mean_free_path_along_best_axis_1e-16_ohm_m2": 21.1, "resistivity_times_mean_free_path_along_worst_axis_1e-16_ohm_m2": 116}, "structure": {"cell": {"a": 4.722, "b": 7.151, "c": 6.761, "beta": 89.69}, "sites": [["Ba", "2e", 0.2394, 0.25, 0.1301], ["Mg", "2e", 0.8031, 0.25, 0.578], ["Ga", "4f", 0.3041, 0.0647, 0.6504]], "relaxed_in": "r²SCAN", "starting_structure": "a calculated one from the Alexandria database"}, "ground_state": {"method": "r²SCAN", "program": "dft", "energy_above_hull_meV_per_atom": 83, "magnetic_order": "none"}, "notes_on_the_results": {"notes": ["The plasma frequency is 3.27 eV along b, 2.77 along a and 1.34 along c, with a root mean square of 2.59. On their own k-mesh, these sums have 0.38 states per eV and atom at the Fermi level.", "The resistivity times λ is 21.1 × 10⁻¹⁶ Ω m² along b, 30.1 along a and 116 along c, with a harmonic mean of 33.6.", "The remaining notes are on the crystal's structure and ground state.", "The crystal's relaxation moved far from the starting structure."]}, "run_times": {"this_property": ["r²SCAN single point with band energies, 5 runs (8 atoms, 192 k-points): from 7 s to 21 s (both of those: bands at 320 k-points) on 16 vCPUs, summing to 66 s.", "BoltzTraP2, band interpolation and Boltzmann transport, 3 runs (8 atoms, 5 bands): from 2 s (105 irreducible k-points) to 3 s (702 irreducible k-points) on 4 vCPUs (AMD EPYC), summing to 7 s.", "Together these used 18 vCPU-minutes."]}}